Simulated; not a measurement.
{"formula": "Fe5Rh3", "space_group": "Im-3m", "property": "relaxed structure and formation energy", "method": {"name": "r²SCAN", "program": "dft", "known_error": "On magnetic metals in our tests, it missed measured formation enthalpies by 0.08 eV per atom and volumes by 2% on average. Its competing phases and elements may have used any of our builds. Put on one zero, their energies agreed within 0.13 meV per atom in nine of ten, but about one magnetic run in fifty ended in another state."}, "notes": ["A learned potential took the relaxation's first steps, and DFT finished it. No distortion of lower symmetry was looked for, except any that an order of spins or orbitals brings, so the crystal may be unstable against one.", "The hull is built from a list of measured and predicted phases of these elements, in the same method. Most of those were relaxed by a learned potential and then loosely by DFT, which in a few left the potential's cell as it was.", "In our tests the cohesive energies of 22 transition metals missed by 0.4 eV per atom on average, and a compound carries its elements' errors in proportion.", "The states at the Fermi level are averaged over about 0.1 eV.", "A label such as Fe1 counts that element's sites, in the structure's order.", "The formation energy is relative to ferromagnetic bcc Fe and fcc Rh.", "r²SCAN puts the magnetic metals Cr, Fe and Co too low in energy beside many of their compounds, so one that has been made can seem unstable, most of all where that element is among its competing phases. In our tests, the formation energies of CoSb, Co₂P, Zr₂Co, HfCo₂, FeGe, FeSi and Cr₃Si lay about 0.1 to 0.2 eV per atom above measured ones, but those of Pt's alloys with Cr or Fe (CrPt₃, FePt, FePt₃ and Fe₃Pt) lay about as far below.", "The calculation leaves out spin–orbit coupling, which is strong on Rh, and can change or remove the moments, and with them the order and any gap.", "r²SCAN can give a metal moments that are too large, or that the real one lacks, and can choose the wrong order."], "structure": {"cell": {"a": 5.932}, "sites": [["Fe", "2a", 0, 0, 0], ["Fe", "8c", 0.25, 0.25, 0.25], ["Rh", "6b", 0, 0.5, 0.5]], "relaxed_in": "r²SCAN", "before_relaxation": {"source": "a calculated one, made by putting other elements into a structure from the Materials Project or the Crystallography Open Database and relaxing it with the learned potential PET-OMat", "space_group": "Im-3m", "cell": {"a": 5.952}, "sites": [["Fe", "2a", 0, 0, 0], ["Fe", "8c", 0.25, 0.25, 0.25], ["Rh", "6b", 0, 0.5, 0.5]]}}, "values": {"formation_energy_eV_per_atom": -0.211, "energy_above_hull_meV_per_atom": 0, "cohesive_energy_eV_per_atom": 5.17, "band_gap_eV": 0.0, "states_at_fermi_level_per_eV_per_atom": 0.27, "unenhanced_sommerfeld_coefficient_mJ_per_K2_per_mol_of_atoms": 0.64, "density_g_per_cm3": 9.35, "volume_Å3_per_atom": 13.05, "magnetic_order": "ferromagnetic", "kind_of_order_is_decided_in_this_method": true, "net_moment_μB_per_formula_unit": 18.45, "dimensions_of_bonding": 3, "is_polar": false, "nearest_neighbours_Å": {"Fe–Fe": 2.57, "Fe–Rh": 2.57}, "neighbours": {"Fe1": "8 Fe at 2.57 Å and 6 Rh at 2.97 Å", "Fe2": "8 Fe (2 at 2.57 and 6 at 2.97 Å) and 6 Rh at 2.57 Å", "Rh": "10 Fe (8 at 2.57 and 2 at 2.97 Å) and 4 Rh at 2.97 Å"}, "lowest_mixture_of_other_formulas": [{"formula": "Fe2Rh", "space_group": "I4/mmm", "share_of_atoms": 0.6, "formation_energy_eV_per_atom": -0.193, "structure_is_from": "OQMD"}, {"formula": "Fe9Rh7", "space_group": "Pm-3m", "share_of_atoms": 0.4, "formation_energy_eV_per_atom": -0.226, "structure_is_by_analogy": true}], "energy_above_that_mixture_meV_per_atom": -5}, "notes_on_the_results": {"notes": ["Another structure of this formula, one from Alexandria in space group Cmmm, lies 2 meV per atom below the crystal, which counts as a tie, and has nearly the same volume."]}, "run_times": {"relaxation_and_ground_state": ["The learned potential PET-OMat, first guess at the structure, which DFT may not use (8 atoms): 10 s on 4 vCPUs (Intel Xeon).", "r²SCAN single point, 14 runs: from 6 s (8 atoms, 5×5×5 k-mesh, spin-polarised) to 95 s (16 atoms, 420 k-points, spin-polarised) on 4 vCPUs, summing to 6.0 min.", "r²SCAN relaxation, 2 runs (spin-polarised): 19 s (8 atoms, 8×8×8 k-mesh, 5 steps) and 3.3 min (16 atoms, 240 k-points, 7 steps) on 4 vCPUs (Intel Xeon 6975P-C).", "r²SCAN relaxation, 2 runs (8 atoms, spin-polarised): 12 s (8×8×8 k-mesh, 9 steps) and 17 s (384 k-points, 4 steps) on 16 vCPUs (AMD EPYC).", "r²SCAN single point with band energies (8 atoms, 10×10×10 k-mesh, bands at 96 k-points, spin-polarised): 83 s on 4 vCPUs (AMD EPYC 7R43).", "Together these used 52 vCPU-minutes."]}}